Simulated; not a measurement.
{"formula": "Sr2NF", "space_group": "Fd-3m", "property": "surface energy and band edges", "of": {"face": "(3 1 1)", "terminations": ["half a plane of Sr, with Sr at 0.19 Å beneath it as cut", "half a plane of Sr, with NF3 at 0.72 Å beneath it as cut"]}, "method": {"name": "r²SCAN on a slab", "program": "dft"}, "notes": ["Those differ slightly, which adds to the error of any difference between the runs, and can by itself fail a check.", "The cut leaves half of one plane on each side, and a face that ends in a whole plane can have very different values.", "The cut breaks 13.3 Sr–F (2.76 Å) and 8.0 Sr–N (2.57 Å) bonds per nm², for the two new faces together.", "The slab's two sides differ, so its energy and stress are their means, and any pair of numbers is in the order of the terminations.", "The slab is bare and stoichiometric. A learned potential (PET-OMat) chose its cut.", "The remaining notes are on the crystal's structure and ground state.", "The gap in r²SCAN is typically 20 to 30% too narrow, by our tests."], "caution": "Some of these results are doubtful; see the notes after them.", "structure": {"origin_choice": 2, "cell": {"a": 10.644}, "sites": [["Sr", "32e", 0.2411, 0.2411, 0.2411], ["N", "16c", 0, 0, 0], ["F", "16d", 0.5, 0.5, 0.5]], "relaxed_in": "r²SCAN", "starting_structure": "a calculated one from the Open Quantum Materials Database", "slab": {"atoms": 192, "thickness_A": 19.3, "surface_cell": {"a": 13.04, "b": 15.05, "gamma": 73.2}}}, "values": {"mean_surface_energy_J_per_m2": null, "ionisation_energy_eV": null, "electron_affinity_eV": null}, "ground_state": {"method": "r²SCAN", "program": "dft", "energy_above_hull_meV_per_atom": 0, "magnetic_order": "none"}, "notes_on_the_results": {"notes": ["As cut, the slab has an electric field inside, from a polar cut or from charge that passes between its sides, and it wasn't relaxed. Another termination of this face needn't have one. Such a field tilts a slab's levels, and makes its energy depend on its thickness. So its figures are unreliable, and none is given as a value."], "on_the_method": {"known_error": "None applies, since it gives no value."}}, "run_times": {"this_property": ["The learned potential PET-OMat, first guess at the structure, which DFT may not use (16 atoms): 10 s on 4 vCPUs (AMD EPYC).", "The learned potential PET-OMat, screening and relaxations of candidate slabs, 4 runs (at most 128 atoms): from 45 s to 2.2 min (both of those: 1 face) on 16 vCPUs, summing to 6.6 min.", "r²SCAN relaxation in a fixed cell, 6 runs (cell with vacuum): from 15 s (32 atoms, 9 k-points, 4 steps) to 3.5 min (128 atoms, 9 k-points, 4 steps) on 16 vCPUs (AMD EPYC), summing to 9.3 min.", "r²SCAN single point, 9 runs: from 12 s (16 atoms, 45 k-points) to 44 s (48 atoms, 9 k-points, cell with vacuum) on 4 vCPUs (AMD EPYC), summing to 3.3 min.", "r²SCAN single point, 15 runs: from 32 s (80 atoms, 4 k-points, cell with vacuum) to 13 min (96 atoms, 40 k-points, cell with vacuum) on 16 vCPUs (AMD EPYC), summing to 40 min.", "r²SCAN single point (192 atoms, 20 k-points, cell with vacuum): 14 min on 32 vCPUs (AMD EPYC).", "r²SCAN single point with band energies, 3 runs (9 k-points, bands at 10 k-points, cell with vacuum): from 26 s (48 atoms) to 5.7 min (128 atoms) on 16 vCPUs (AMD EPYC), summing to 11 min.", "r²SCAN single point with band energies (16 atoms, 3×3×3 k-mesh, bands at 1 k-point): 7 s on 4 vCPUs (AMD EPYC).", "HSE06 single point with band energies (16 atoms, 3×3×3 k-mesh, bands at 2 k-points): 25 s on 16 vCPUs (AMD EPYC).", "HSE06 single point (32 atoms, 4 k-points, cell with vacuum): 4.1 min on 16 vCPUs (AMD EPYC).", "HSE06 single point, 2 runs (80 atoms, 4 k-points, cell with vacuum): 94 min to 1.7 h each on 32 vCPUs (AMD EPYC).", "r²SCAN single point, 2 runs (96 atoms, cell with vacuum): 5.8 min (6 k-points) and 45 min (40 k-points) on 16 vCPUs (AMD EPYC).", "Together these used 144 vCPU-hours.", "These runs were for 7 cuts of its faces together."]}}